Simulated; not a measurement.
{"formula": "C4H4N4O2", "space_group": "Pccn", "property": "relaxed structure and formation energy", "method": {"name": "r²SCAN+rVV10", "program": "dft", "known_error": "On molecular and organic crystals with hydrogen in our tests, none with a Hubbard U, it put 14 formation energies 0.1 eV per atom below their measured enthalpies, and made volumes 5% too small, on average. Its competing phases and elements may have used any of our builds. Put on one zero, their energies agreed within 0.13 meV per atom in nine of ten, but about one magnetic run in fifty ended in another state."}, "notes": ["The hull is built from a list of measured and predicted phases of these elements, in the same method. Most of those were relaxed by a learned potential and then loosely by DFT, which in a few left the potential's cell as it was.", "The formation energy leaves out zero-point energy, which matters with so much hydrogen, and in our tests those of compounds rich in N–H bonds lay 0.06 to 0.19 eV per atom below their measured enthalpies.", "The cohesive energy is relative to free atoms, and not to free molecules.", "An organic compound can lie far above the hull and still keep, since its bonds change only over high barriers.", "The groups are judged by their atoms' distances, and leave out bonds to metals.", "A label such as C1 counts that element's sites, in the structure's order.", "The formation energy is relative to graphite, H₂ molecules, O₂ molecules and N₂ molecules.", "In a crystal of molecules, the gap in r²SCAN+rVV10 was typically 35 to 45% narrower than by G₀W₀ in our tests."], "values": {"formation_energy_eV_per_atom": -0.112, "energy_above_hull_meV_per_atom": 386, "cohesive_energy_eV_per_atom": 4.76, "band_gap_eV": 2.5, "gap_is_direct": false, "least_direct_gap_eV": 2.68, "density_g_per_cm3": 1.66, "volume_Å3_per_atom": 10.03, "magnetic_order": "none", "covalent_groups_of_non_metals_per_formula_unit": {"C4H4N4O2": 1}, "dimensions_of_bonding": 0, "is_polar": false, "nearest_neighbours_Å": {"H–N": 1.02, "C–H": 1.08, "O–N": 1.23, "C–N": 1.32, "C–C": 1.39}, "neighbours": {"C1": "3 N (1 at 1.32 and 2 at 1.36 Å)", "C2": "2 C at 1.39 Å and 1 N at 1.42 Å", "C3": "1 H at 1.08 Å, 1 N at 1.32 Å and 1 C at 1.39 Å (N–C–C 121°)", "H1": "1 C at 1.08 Å", "H2": "1 N at 1.02 Å, facing 1 N at 1.99 Å (N–H···N 176°)", "O": "1 N at 1.23 Å", "N1": "2 O at 1.23 Å (123° apart) and 1 C at 1.42 Å", "N2": "2 H at 1.02 Å (123° apart) and 1 C at 1.32 Å", "N3": "2 C at 1.32 and 1.36 Å (117° apart)"}, "lowest_mixture_of_other_formulas": [{"formula": "NH4HCO3", "space_group": "Pccn", "share_of_atoms": 0.357, "formation_energy_eV_per_atom": -0.965, "structure_is_from": "the Materials Project"}, {"formula": "C", "share_of_atoms": 0.232}, {"formula": "N2", "space_group": "P4_2/mnm", "share_of_atoms": 0.214, "formation_energy_eV_per_atom": -0.047, "structure_is_from": "the Materials Project"}, {"formula": "NH4CH2O2N", "space_group": "Ibam", "share_of_atoms": 0.196, "formation_energy_eV_per_atom": -0.731, "structure_is_from": "the Materials Project"}], "energy_above_that_mixture_meV_per_atom": 386}, "structure": {"cell": {"a": 3.984, "b": 6.72, "c": 20.988}, "sites": [["C", "4c", 0.25, 0.25, 0.0481], ["C", "4c", 0.25, 0.25, 0.1751], ["C", "8e", 0.0908, 0.0991, 0.141], ["H", "8e", 0.0357, 0.0216, 0.8344], ["H", "8e", 0.1333, 0.1356, 0.9617], ["O", "8e", 0.0502, 0.1409, 0.2709], ["N", "4c", 0.25, 0.25, 0.243], ["N", "4c", 0.25, 0.25, 0.4851], ["N", "8e", 0.0914, 0.0968, 0.0782]], "relaxed_in": "r²SCAN+rVV10", "before_relaxation": {"source": "a measured one from the Crystallography Open Database", "space_group": "Pccn", "cell": {"a": 4.165, "b": 6.654, "c": 21.293}, "sites": [["C", "4c", 0.25, 0.25, 0.0488], ["C", "4c", 0.25, 0.25, 0.1736], ["C", "8e", 0.0935, 0.1003, 0.1407], ["H", "8e", 0.0239, 0.0019, 0.84], ["H", "8e", 0.1428, 0.1557, 0.9707], ["O", "8e", 0.0532, 0.1437, 0.269], ["N", "4c", 0.25, 0.25, 0.2415], ["N", "4c", 0.25, 0.25, 0.4867], ["N", "8e", 0.0926, 0.0966, 0.0784]]}}, "measured": ["Measured at 153 K: a = 4.165 Å, b = 6.654 Å and c = 21.293 Å (Journal of the American Chemical Society, 1998; COD 4116829). The relaxed volume is 4.8% smaller. In the measured cell, the relaxed fractional coordinates put every atom but H within 0.05 Å of its measured place, and every H within 0.24 Å. A measured place of H is often rough, above all where it was found with X-rays, which hardly see H and put it too near the atom that it is bonded to."], "notes_on_the_results": {"notes": ["DFT reaches this structure both by itself and after a learned potential has taken the relaxation's first steps. No distortion of lower symmetry was looked for, except any that an order of spins or orbitals brings, so the crystal may be unstable against one.", "The strongest bonds, judged by their lengths, form separate C₄H₄O₂N₄ groups, and the shortest contact between those is H–N at 1.99 Å. Between atoms other than H it is O–O at 2.81 Å.", "Another structure of this formula, one from the Materials Project in space group Pnma, made of separate C₂H₂ON₂ molecules, lies 128 meV per atom below the crystal. That structure has a formation energy of −0.241 eV per atom and 10.7 Å³ per atom, and is listed with 28 atoms in its primitive cell. On its own mesh of k-points, that structure's gap is 4.2 eV in r²SCAN+rVV10.", "No moments survive from a start with parallel spins.", "The band gap is indirect, from Γ to a point near k = (0.36, 0, 0). The least direct gap lies at Γ. Here k is in the reciprocal axes of the conventional cell."]}, "run_times": {"relaxation_and_ground_state": ["The learned potential PET-MAD, first guess at the structure, which DFT may not use (56 atoms): 26 s on 4 vCPUs (Intel Xeon).", "r²SCAN+rVV10 single point, 2 runs (56 atoms, spin-polarised): 6 s (16 k-points) and 7 s (18 k-points) on 16 vCPUs (AMD EPYC).", "r²SCAN+rVV10 relaxation, 5 runs (56 atoms): from 10 s (15 k-points, 9 steps) to 19 s (18 k-points, 2 steps) on 16 vCPUs, summing to 72 s.", "r²SCAN+rVV10 single point with band energies, 2 runs (56 atoms, 18 k-points): 5 s (bands at 12 k-points) and 24 s (bands at 46 k-points) on 16 vCPUs.", "Together these used 32 vCPU-minutes."]}}